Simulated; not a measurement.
{"formula": "Ba2Au2Bi3", "space_group": "C2/m", "property": "optical response and colour of a metal", "method": {"name": "r²SCAN+rVV10", "program": "dft", "known_error": "In our tests on 21 metals, its reflectance near 633 nm missed the measured one by 4 percentage points in the median, but by 19 to 28 in copper, TiN and AuAl₂, and in an earlier test by 38 in VN."}, "notes": ["The spectrum is that of independent particles, without local fields or spin–orbit coupling. The free electrons' damping isn't calculated, but taken as 0.1 eV. The transitions between bands are smeared by 0.1 eV, and their lifetimes, which would smooth peaks and dips, are left out.", "A reflectance is a flat surface's at normal incidence, and the colour is that of its mirror reflection in daylight. They and ε are means over polarisations. The film is free-standing and has that mean ε, and the sunlight is AM1.5G. The sphere is far smaller than the wavelength, and a value for a range is a mean over photon energy.", "r²SCAN+rVV10 puts the filled d bands of Au too high, so any transitions from them begin too low, in a true metal by some tenths of an eV.", "The lowest plasmon is taken as the first energy at which ε₁ rises through zero with an ε₂ under 2, or under 5 if that zero is sharp. The strongest peak of energy loss can lie far higher. Over 8 eV ε₁ often grazes zero, so the plasmon can be many eV wide, and another zero could have counted. Its energy hasn't been tested against measurement."], "values": {"unscreened_plasma_energy_of_free_electrons_eV": 3.14, "least_unscreened_plasma_energy_over_polarisations_eV": 2.4, "polarisation_of_plasmon_and_onset": "in the direction in which the crystal conducts best", "lowest_plasmon_eV": 10.19, "interband_onset_eV": null, "reflectance_percent": {"450 nm": 50, "550 nm": 54, "633 nm": 55, "650 nm": 55}, "permittivity_at_633_nm": {"ε1": -2.9, "ε2": 19}, "interband_ε2": {"0.5 eV": 40, "0.75 eV": 37, "1 eV": 29, "1.25 eV": 28, "1.5 eV": 28, "2 eV": 19, "3 eV": 13, "5 eV": 6.7}, "plasmonic_quality_−ε1/ε2_at_633_nm": 0.15, "colour_CIELAB": {"L*": 78, "a*": 0, "b*": 4, "C*": 4}, "sunlight_absorbed_by_an_opaque_piece_percent": 44, "daylight_through_a_10_nm_film_percent": 28, "width_of_hyperbolic_range_eV": 0.0, "absorption_of_a_small_sphere_in_water_um2_per_um3": {"400 to 700 nm": 16, "700 to 1350 nm": 5.0}, "mean_interband_ε2_from_800_to_2500_nm": 32}, "structure": {"cell": {"a": 11.804, "b": 4.795, "c": 8.078, "beta": 110.84}, "sites": [["Ba", "4i", 0.3544, 0, 0.2036], ["Au", "4i", 0.3447, 0, 0.7596], ["Bi", "2a", 0, 0, 0], ["Bi", "4i", 0.1138, 0, 0.4477]], "relaxed_in": "r²SCAN+rVV10", "starting_structure": "a calculated one from the Alexandria database"}, "ground_state": {"method": "r²SCAN+rVV10", "program": "dft", "energy_above_hull_meV_per_atom": 127, "magnetic_order": "none"}, "notes_on_the_results": {"notes": ["The free electrons' plasma energy is 3.14 eV (3.8 nearly perpendicular to the ab plane, 3.1 along b and 2.4 at 10° from a). The plasmon is given for light polarised in the direction in which the crystal conducts best. That polarisation's ε₁ first rises through zero at 1.15 eV, but with an ε₂ of 34 that is too damped to count as a plasmon. The lowest zero that is sharp, or has little loss, is the plasmon at 10.19 eV.", "For light polarised in the direction in which the crystal conducts best, the ε₂ of the transitions between bands is already over 1 at 0.3 eV, the lowest energy that is looked at, so no onset is given. A clear window, in which it stays under 1 just above the plasmon, is looked for only where the plasmon lies under 5 eV.", "At 633 nm, by axis, ε is −13 + 26i at 36° from c, 1.6 + 18i at 15° from a and 2.8 + 14i along b. Depending on the polarisation, the reflectance runs from 45 to 68%, a contrast of 23 points.", "The absorption of a small sphere of it in water has no strong, clear peak between 0.5 and 5 eV, but rises to 80 μm² per μm³ by 5 eV. The sphere's plasmon needs ε₁ near −3.5 and a small ε₂.", "From 1.43 eV to 3.15 eV, ε₁ is negative for one polarisation and positive for another, and that is the widest of several such stretches. But to count as hyperbolic it has to be larger in size than ε₂ in both, and no such range is 0.05 eV wide. Within that stretch it comes nearest at 2.04 eV, where ε is −14 + 24i at 34° from c and 3.4 + 15i along b."]}, "run_times": {"this_property": ["r²SCAN+rVV10 single point with independent-particle optics (7 atoms, 288 k-points, 120 bands, k·p interpolation between the k-points): 20 s on 16 vCPUs (AMD EPYC)."]}}